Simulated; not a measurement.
{"formula": "Tl2Cr3S6", "space_group": "C2/m", "property": "electric field gradients and quadrupole couplings", "method": {"name": "r²SCAN", "program": "dft", "known_error": "In our tests on 74 crystals, none a known magnet or with a U, 83 quadrupole couplings lay typically 10% from the measured ones, but small ones can be far off, and in four salts with nearly degenerate d orbitals Fe's Mössbauer splittings were mostly 1.6 to 3 times too large."}, "notes": ["The gradients are for atoms at rest. Vzz is the tensor's principal value of largest size. A coupling is the size of eQVzz/h, for the isotope's tabulated quadrupole moment Q (Stone, IAEA, INDC(NDS)-0833, 2021). A site's number counts its element's sites in the structure's order.", "Spin–orbit coupling is left out, which can move the gradients at and beside Tl. In our tests it moved some heavy elements' by next to nothing, and Bi's in Bi₂Se₃ by over half.", "We haven't compared a gradient at Tl with measurement, so the known error doesn't cover it.", "The gradients are those of the magnetic state, whose order, uneven filling of the orbitals or slight distortion can give a site a gradient or an asymmetry that the structure's symmetry forbids. Where it makes a site's atoms differ, the largest is given. An NQR line leaves out the hyperfine field of that order, which would split it.", "The remaining notes are on the crystal's structure and ground state.", "Without a U, r²SCAN can turn an insulating sulfide or selenide with moments into a metal, as r²SCAN did GaV₄S₈ in our tests, though most such metals had no gap in HSE06 either.", "r²SCAN can give a metal moments that are too large, or that the real one lacks, and can choose the wrong order."], "caution": "Some of these results are doubtful; see the notes after them.", "values": {"sites": {"Tl": {"Vzz_1e21_V_per_m2": -12.5, "asymmetry": 0.15}, "Cr1": {"Vzz_1e21_V_per_m2": 1.55, "asymmetry": 0.81, "isotope": "53Cr", "quadrupole_coupling_size_MHz": 5.63, "highest_NQR_line_MHz": 3.11}, "Cr2": {"Vzz_1e21_V_per_m2": 1.31, "asymmetry": 0.3, "isotope": "53Cr", "quadrupole_coupling_size_MHz": 4.75, "highest_NQR_line_MHz": 2.41}, "S1": {"Vzz_1e21_V_per_m2": 3.0, "asymmetry": 0.58, "Vzz_axis": "at 81° to its shortest bond (to Cr)", "isotope": "33S", "quadrupole_coupling_size_MHz": 5.04, "highest_NQR_line_MHz": 2.66}, "S2": {"Vzz_1e21_V_per_m2": 2.18, "asymmetry": 0.75, "Vzz_axis": "at 84° to its shortest bond (to Cr)", "isotope": "33S", "quadrupole_coupling_size_MHz": 3.66, "highest_NQR_line_MHz": 1.99}}}, "structure": {"cell": {"a": 6.131, "b": 10.646, "c": 7.482, "beta": 106.28}, "sites": [["Tl", "4g", 0, 0.1651, 0], ["Cr", "2c", 0, 0, 0.5], ["Cr", "4h", 0, 0.3299, 0.5], ["S", "4i", 0.2731, 0, 0.3237], ["S", "8j", 0.2277, 0.1667, 0.6787]], "relaxed_in": "r²SCAN", "starting_structure": "a calculated one from the Alexandria database"}, "ground_state": {"method": "r²SCAN", "program": "dft", "energy_above_hull_meV_per_atom": 14, "magnetic_order": "ferromagnetic"}, "notes_on_the_results": {"notes": ["By Löwdin's projections, S1's p orbital along the axis of Vzz holds 1.50 electrons, and the two across it 1.59 each on average; S2's p orbital along the axis of Vzz holds 1.51 electrons, and the two across it 1.57 each on average. These counts move charge from anions to cations, so they compare only between sites with like neighbours, and to about 0.03 electron. In our tests an imbalance of under 0.2 electron followed the gradient poorly.", "At Tl, Cr1 and Cr2, a coarser mesh of k-points may change the gradient by up to a quarter, or by 0.04 × 10²¹ V/m² where it is small.", "Where the asymmetry is near 1, Vzz's sign and axis say little."]}, "run_times": {"this_property": ["r²SCAN single point with electric field gradients, 2 runs (11 atoms, spin-polarised): 39 s (384 k-points) and 77 s (900 k-points) on 16 vCPUs (Intel Xeon).", "r²SCAN single point (11 atoms, 8×8×8 k-mesh, spin-polarised): 57 s on 16 vCPUs (Intel Xeon).", "Together these used 46 vCPU-minutes."]}}